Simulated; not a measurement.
{"formula": "La2MnRhO6", "space_group": "C2/m", "property": "band gap", "method": {"name": "HSE06, without phonons or spin–orbit coupling", "program": "dft", "known_error": "In our tests on 44 magnetic insulators of 3d metals, HSE06 missed the measured gap, mostly an edge of absorption, by 0.7 eV on average, and was usually too wide."}, "notes": ["Whether the gap is direct is judged in the zone of the magnetic cell, which is twice as large as the crystal's primitive cell and folds its bands.", "HSE06 can hold up moments and open a false gap in a compound that is really a metal, as many with one d electron or a mixed valence are.", "The remaining notes are on the crystal's structure and ground state.", "r²SCAN+U can choose the wrong magnetic order, or give one to a crystal that really has none."], "caution": "The crystal's structure or ground state is in some doubt; see the notes after the results.", "structure": {"cell": {"a": 9.762, "b": 5.416, "c": 5.552, "beta": 122.83}, "sites": [["La", "4i", 0.2519, 0, 0.761], ["Mn", "2a", 0, 0, 0], ["Rh", "2d", 0, 0.5, 0.5], ["O", "4i", 0.2546, 0, 0.3406], ["O", "8j", 0.053, 0.2471, 0.8118]], "relaxed_in": "r²SCAN+U (U = 1.7 eV on Mn)", "starting_structure": "a calculated one from the Alexandria database"}, "values": {"band_gap_eV": 1.67, "gap_type": "direct", "least_direct_gap_eV": 1.67, "sizes_of_the_largest_moments_within_atomic_spheres_μB": {"Mn": 3.3}}, "ground_state": {"method": "r²SCAN+U", "program": "dft", "energy_above_hull_meV_per_atom": 20, "band_gap_eV": 0.42, "magnetic_order": "antiferromagnetic"}, "notes_on_the_results": {"notes": ["The remaining notes are on the crystal's structure and ground state.", "Another structure of this formula, one from the Materials Project in space group P2_1/c, lies 6 meV per atom below the crystal."]}, "run_times": {"this_property": ["HSE06 single point (20 atoms, 32 k-points, spin-polarised): 26 s on 16 vCPUs (AMD EPYC)."]}}